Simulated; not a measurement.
{"formula": "Rb4PaU3Te8", "space_group": "R-3m", "property": "magnetic ground state among collinear orders", "method": {"name": "r²SCAN+rVV10", "program": "dft", "known_error": "On compounds of Ce, Yb and the actinides in our tests, it told rightly whether a magnet has a net moment or is an antiferromagnet in 29 of 41, and gave moments to 30 of 43 that have no magnetic order. Its competing phases and elements may have used any of our builds. Put on one zero, their energies agreed within 0.13 meV per atom in nine of ten, but about one magnetic run in fifty ended in another state."}, "notes": ["The moments are spins alone, and a site's is that within a sphere whose radius is about 0.4 of its atom's shortest bond.", "A label such as Te1 counts that element's sites, in the structure's order.", "The values with spin–orbit coupling rest on a further run, with no atom moved and the spins started along c. All the others leave it out. A small change in an actinide's spin doesn't show that the coupling matters little.", "The polarisation is averaged over about 0.1 eV.", "Few compounds of Pa have been made, so a missing competing phase is likelier than usual.", "A partly filled 5f shell has several states in r²SCAN, and a calculation can end in one that is up to 0.1 eV per atom above the lowest, with another gap and another ranking of the magnetic orders. In our tests, r²SCAN's volumes for metals with moments on uranium, plutonium or americium ran from 6% too small to 15% too large.", "The moments on protactinium and uranium are the spins alone, without the orbital moment, which opposes the spin and is usually as large or larger. The real moments on protactinium and uranium, and their order, may be quite different, and in many such metals they vanish.", "r²SCAN+rVV10 can give a metal moments that are too large, or that the real one lacks, and can choose the wrong order."], "caution": "Some of these results are doubtful; see the notes after them.", "structure": {"cell": {"a": 9.083, "c": 25.626}, "sites": [["Rb", "3a", 0, 0, 0], ["Rb", "9e", 0.5, 0, 0], ["Pa", "3b", 0, 0, 0.5], ["U", "9d", 0.5, 0, 0.5], ["Te", "6c", 0, 0, 0.2365], ["Te", "18h", 0.1653, 0.8347, 0.5695]], "relaxed_in": "r²SCAN+rVV10", "starting_structure": "a calculated one from the Alexandria database"}, "values": {"magnetic_order": "ferromagnetic", "kind_of_order_is_decided_in_this_method": false, "net_moment_μB_per_formula_unit": 11.0, "magnetisation_T": 0.21, "site_moments_μB": {"Pa": 1.45, "U": 2.79, "Te1": -0.04, "Te2": -0.04}, "spin_polarisation_at_fermi_level_percent": 100, "whole_band_gap_of_the_insulating_spin_eV": 2.12, "with_spin_orbit": {"sizes_of_spin_moments_μB": {"Pa": 1.31, "U": 2.65}, "net_spin_moment_μB_per_formula_unit": 10.59}, "without_it_on_the_same_k_points": {"sizes_of_spin_moments_μB": {"Pa": 1.45, "U": 2.79}, "net_spin_moment_μB_per_formula_unit": 11.0}, "list_of_orders": [{"order": "parallel spins", "energy_meV_per_magnetic_atom": 0}, {"order": "spins opposed in none of the Pa–U pairs at 4.54 Å, none of the U–U pairs at 4.54 Å and all of the Pa–U pairs at 8.94 Å", "energy_meV_per_magnetic_atom": 0.8}, {"order": "spins opposed in 1/3 of the Pa–U pairs at 4.54 Å, 2/3 of the U–U pairs at 4.54 Å and 1/3 of the Pa–U pairs at 8.94 Å", "energy_meV_per_magnetic_atom": 17.2}, {"order": "Pa opposed to U (spins opposed in all of the Pa–U pairs at 4.54 Å, none of the U–U pairs at 4.54 Å and all of the Pa–U pairs at 8.94 Å)", "energy_meV_per_magnetic_atom": 41}]}, "ground_state": {"method": "r²SCAN+rVV10", "program": "dft", "energy_above_hull_meV_per_atom": 9}, "notes_on_the_results": {"notes": ["By their coarse meshes of k-points, the list's energies can be several meV off.", "The magnetic order is undecided, since the lowest states are too close to rank with confidence. One of them has opposed spins and no net moment, and the values are for another.", "This is the lowest state found from nine collinear starts. The list's distances and energies, per Pa or U atom, are from rougher runs with fewer k-points, on the structure relaxed from parallel spins. With the full k-points, and relaxed only where that promised a gain, the best other state lies 1.2 meV per Pa or U atom higher. The list leaves out further states, from +19.6 up.", "It is a half-metal, with its gap in the minority spin. DFT can miss strong correlation in the 5f bands of protactinium and uranium, so the real states at the Fermi level may be quite different.", "Spin–orbit coupling takes the ground state's density of states at the Fermi level from 0.26 to 0.42 per eV per atom."]}}